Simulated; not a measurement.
{"formula": "Ca5(HAsO4)2(AsO4)2·4H2O", "space_group": "C2/c", "property": "band gap", "method": {"name": "HSE06, without phonons or spin–orbit coupling, but for the values that name the coupling", "program": "dft"}, "notes": ["HSE06's band edges were sought on its k-mesh, at points where the ground state's bands lie at or near their edges, and where its own levels pointed to a narrower gap. So a place that symmetry doesn't fix is usually taken from those bands, and is only rough.", "Coordinates of k are in the reciprocal axes of the conventional cell."], "structure": {"cell": {"a": 18.682, "b": 9.743, "c": 10.197, "beta": 96.46}, "sites": [["Ca", "4e", 0, 0.1057, 0.25], ["Ca", "8f", 0.1748, 0.0317, 0.8607], ["Ca", "8f", 0.1819, 0.4177, 0.8154], ["H", "8f", 0.017, 0.292, 0.01], ["H", "8f", 0.0291, 0.4728, 0.8546], ["H", "8f", 0.0616, 0.4055, 0.2723], ["H", "8f", 0.2069, 0.3613, 0.5221], ["H", "8f", 0.2345, 0.1563, 0.5783], ["As", "8f", 0.0849, 0.1839, 0.5851], ["As", "8f", 0.1579, 0.2633, 0.1237], ["O", "8f", 0.0157, 0.3039, 0.5742], ["O", "8f", 0.0724, 0.4797, 0.3369], ["O", "8f", 0.0702, 0.2746, 0.1531], ["O", "8f", 0.0747, 0.0707, 0.7041], ["O", "8f", 0.0856, 0.1088, 0.4373], ["O", "8f", 0.1624, 0.2685, 0.6326], ["O", "8f", 0.1613, 0.2426, 0.9597], ["O", "8f", 0.1987, 0.1273, 0.2025], ["O", "8f", 0.2038, 0.4068, 0.1731], ["O", "8f", 0.241, 0.4116, 0.4718]], "relaxed_in": "r²SCAN", "starting_structure": "a measured one from the Crystallography Open Database"}, "values": {"band_gap_eV": 6.02, "gap_type": "indirect, but nearly direct", "valence_top_at": "near k = (0.33, 0.27, 0.42)", "conduction_bottom_at": "Γ", "least_direct_gap_eV": 6.05, "least_direct_gap_at": "Γ", "band_gap_with_spin_orbit_eV": 6.03}, "ground_state": {"method": "r²SCAN", "program": "dft", "energy_above_hull_meV_per_atom": 0, "band_gap_eV": 4.8, "magnetic_order": "none"}, "notes_on_the_results": {"notes": ["The gap with spin–orbit coupling is HSE06's, plus the 0.01 eV that the coupling adds to the gap in r²SCAN on this structure."], "on_the_method": {"known_error": "In our tests on 19 crystals other than halides to which it gave over 6 eV, HSE06 missed the measured gap, mostly an edge of absorption, by 0.65 eV on average, and was usually too narrow."}}, "run_times": {"this_property": ["HSE06 single point with band energies (78 atoms, 6 k-points, bands at 5 k-points): 77 s on 32 vCPUs (Intel Xeon).", "r²SCAN+SOC single point with band energies (78 atoms, 15 k-points, with a search for the band edges over many further k-points): 2.3 min on 16 vCPUs (Intel Xeon).", "Together these used 77 vCPU-minutes.", "Of these, the runs added for a study of the band edges with spin–orbit coupling (methods run: r²SCAN+SOC) used 36 vCPU-minutes.", "A calculation may also rest on runs that weren't added for it."]}}